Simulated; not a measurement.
{"formula": "Ba2Ni3Al9", "space_group": "C2/c", "property": "electric field gradients and quadrupole couplings", "method": {"name": "r²SCAN", "program": "our DFT code", "known_error": "In our tests on 74 crystals, 83 quadrupole couplings of various elements lay typically 10% from the measured ones, and within 25% four times in five, though small ones can be far off."}, "notes": ["The gradients are for atoms at rest. Vzz is the tensor's principal value of largest size. A coupling is the size of eQVzz/h, for the isotope's tabulated quadrupole moment Q (Stone, IAEA, INDC(NDS)-0833, 2021). A site's number counts its element's sites in the structure's order."], "caution": "Some of these results are doubtful; see the notes after them.", "values": {"sites": {"Ba": {"Vzz_1e21_V_per_m2": 3.32, "asymmetry": 0.19, "isotope": "137Ba", "quadrupole_coupling_size_MHz": 18.9, "highest_NQR_line_MHz": 9.53}, "Ni1": {"Vzz_1e21_V_per_m2": 2.76, "asymmetry": 0.45, "isotope": "61Ni", "quadrupole_coupling_size_MHz": 10.8, "highest_NQR_line_MHz": 5.58}, "Ni2": {"Vzz_1e21_V_per_m2": -1.44, "asymmetry": 0.75, "isotope": "61Ni", "quadrupole_coupling_size_MHz": 5.64, "highest_NQR_line_MHz": 3.07}, "Al1": {"Vzz_1e21_V_per_m2": 1.51, "asymmetry": 0.19, "Vzz_axis": "at 73° to its shortest bond (to Ni)", "isotope": "27Al", "quadrupole_coupling_size_MHz": 5.34, "highest_NQR_line_MHz": 1.59}, "Al2": {"Vzz_1e21_V_per_m2": 2.29, "asymmetry": 0.11, "Vzz_axis": "at 79° to its shortest bond (to Ni)", "isotope": "27Al", "quadrupole_coupling_size_MHz": 8.11, "highest_NQR_line_MHz": 2.43}, "Al3": {"Vzz_1e21_V_per_m2": 4.29, "asymmetry": 0.11, "Vzz_axis": "at 85° to its shortest bond (to Ni)", "isotope": "27Al", "quadrupole_coupling_size_MHz": 15.2, "highest_NQR_line_MHz": 4.55}, "Al4": {"Vzz_1e21_V_per_m2": 1.37, "asymmetry": 0.68, "Vzz_axis": "at 79° to its shortest bond (to Ni)", "isotope": "27Al", "quadrupole_coupling_size_MHz": 4.86, "highest_NQR_line_MHz": 1.36}, "Al5": {"Vzz_1e21_V_per_m2": 1.85, "asymmetry": 0.33, "Vzz_axis": "at 80° to its shortest bond (to Ni)", "isotope": "27Al", "quadrupole_coupling_size_MHz": 6.56, "highest_NQR_line_MHz": 1.93}}}, "structure": {"cell": {"a": 13.403, "b": 7.626, "c": 10.819, "beta": 114.83}, "sites": [["Ba", "8f", 0.1699, 0.0839, 0.2495], ["Ni", "4c", 0.25, 0.25, 0], ["Ni", "8f", 0.0821, 0.2508, 0.5007], ["Al", "4e", 0, 0.3773, 0.25], ["Al", "8f", 0.0623, 0.0883, 0.9325], ["Al", "8f", 0.0918, 0.4157, 0.0307], ["Al", "8f", 0.0985, 0.3216, 0.7453], ["Al", "8f", 0.2222, 0.4225, 0.436]], "relaxed_in": "r²SCAN", "starting_structure": "a guess, made by putting other elements into a known structure and scaling its cell"}, "ground_state": {"method": "r²SCAN", "program": "our DFT code", "energy_above_hull_meV_per_atom": 196, "magnetic_order": "none"}, "notes_on_the_results": {"notes": ["By Löwdin's projections, Al2's p orbital along the axis of Vzz holds 0.61 electrons, and the two across it 0.77 each on average; Al3's p orbital along the axis of Vzz holds 0.55 electrons, and the two across it 0.80 each on average; Al5's p orbital along the axis of Vzz holds 0.64 electrons, and the two across it 0.77 each on average. These counts move charge from anions to cations, so they compare only between sites with like neighbours, and to about 0.03 electron. In our tests such counts followed large changes of a gradient, but not always those of about 10%.", "The gradient at Ni1 and Ni2 is less sure than the known error says. In our repeats of gradients over 0.3 × 10²¹ V/m² that passed our other checks, our DFT code's and VASP's sizes differed by over a quarter at 17 of 48 sites of Ni and 12 of 44 of Ir, against 4% of all others.", "At Ba, Ni1 and Ni2, a coarser mesh of k-points may change the gradient by up to a quarter, or by 0.04 × 10²¹ V/m² where it is small."]}, "run_times": {"this_property": ["Our DFT code, r²SCAN single point with electric field gradients, 2 runs (28 atoms): 24 s (108 k-points) and 55 s (192 k-points) on 16 vCPUs (Intel Xeon).", "Our DFT code, r²SCAN single point (28 atoms, 196 k-points): 58 s on 16 vCPUs (Intel Xeon).", "Together these used 37 vCPU-minutes."]}}